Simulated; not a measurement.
{"formula": "MnPd3Au2", "space_group": "Cmmm", "property": "optical response and colour of a metal", "method": {"name": "r²SCAN", "program": "dft", "known_error": "In our tests on 21 metals, its reflectance near 633 nm missed the measured one by 4 percentage points in the median, but by 19 to 28 in copper, TiN and AuAl₂, and in an earlier test by 38 in VN."}, "notes": ["The spectrum is that of independent particles, without local fields or spin–orbit coupling. The free electrons' damping isn't calculated, but taken as 0.1 eV. The transitions between bands are smeared by 0.1 eV, and their lifetimes, which would smooth peaks and dips, are left out.", "A reflectance is a flat surface's at normal incidence, and the colour is that of its mirror reflection in daylight. They and ε are means over polarisations. The film is free-standing and has that mean ε, and the sunlight is AM1.5G. The sphere is far smaller than the wavelength, and a value for a range is a mean over photon energy.", "r²SCAN puts the filled d bands of Au too high, so any transitions from them begin too low, in a true metal by some tenths of an eV. These are the figures of the magnetic order that is given, and can change much with that order. The plasma energy and colour can be far off if the moments are false.", "The lowest plasmon is taken as the first energy at which ε₁ rises through zero with an ε₂ under 2, or under 5 if that zero is sharp.", "The remaining notes are on the crystal's structure and ground state.", "r²SCAN can give a metal moments that are too large, or that the real one lacks, and can choose the wrong order."], "caution": "The crystal's structure or ground state is in some doubt; see the notes after the results.", "structure": {"cell": {"a": 4.048, "b": 12.131, "c": 3.848}, "sites": [["Mn", "2a", 0, 0, 0], ["Pd", "2c", 0.5, 0, 0.5], ["Pd", "4j", 0, 0.164, 0.5], ["Au", "4i", 0, 0.3365, 0]], "relaxed_in": "r²SCAN", "starting_structure": "a guess, made by putting other elements into another crystal's structure, and relaxing or resizing it with learned potentials"}, "values": {"unscreened_plasma_energy_of_free_electrons_eV": 5.53, "least_unscreened_plasma_energy_over_polarisations_eV": 5.27, "polarisation_of_plasmon_and_onset": "none, as they are those of the mean ε", "lowest_plasmon_eV": null, "interband_onset_eV": null, "reflectance_percent": {"450 nm": 54, "550 nm": 57, "633 nm": 57, "650 nm": 57}, "permittivity_at_633_nm": {"ε1": -3.2, "ε2": 19}, "interband_ε2": {"0.5 eV": 40, "0.75 eV": 22, "1 eV": 24, "1.25 eV": 25, "1.5 eV": 23, "2 eV": 19, "3 eV": 13, "5 eV": 5.1}, "plasmonic_quality_−ε1/ε2_at_633_nm": 0.16, "colour_CIELAB": {"L*": 80, "a*": -1, "b*": 2, "C*": 2}, "sunlight_absorbed_by_an_opaque_piece_percent": 38, "daylight_through_a_10_nm_film_percent": 24, "width_of_hyperbolic_range_eV": 0.0, "absorption_of_a_small_sphere_in_water_um2_per_um3": {"400 to 700 nm": 16, "700 to 1350 nm": 5.7}, "mean_interband_ε2_from_800_to_2500_nm": 25}, "ground_state": {"method": "r²SCAN", "program": "dft", "energy_above_hull_meV_per_atom": 0, "magnetic_order": "ferromagnetic", "kind_of_order_is_decided_in_this_method": false}, "notes_on_the_results": {"notes": ["The DFT code found the electrons' ground state again for the spectrum, with its own PAW datasets, at the structure that an earlier build had relaxed. The spectrum's ε₁ includes, at each photon energy, the part from the empty bands above those that are summed, and from the atoms' cores where their datasets allow that.", "The free electrons' plasma energy is 5.53 eV (5.7 along a, 5.3 along b and 5.6 along c). The mean ε₁ first rises through zero at 7.52 eV, but with an ε₂ of 3.1 that is too damped to count as a plasmon. With such a loss a zero counts only if its width is under a fifth of its energy, and this one's width is more than that energy. The mean ε has no plasmon up to 24 eV.", "The mean ε₂ of the transitions between bands is already over 1 at 0.3 eV, the lowest energy that is looked at, so no onset is given.", "The absorption of a small sphere of it in water has no strong, clear peak between 0.5 and 5 eV, but rises to 98 μm² per μm³ by 5 eV. The sphere's plasmon needs ε₁ near −3.5 and a small ε₂.", "From 7.34 eV to 7.67 eV, ε₁ is negative for one polarisation and positive for another, and that is the widest of several such stretches. But to count as hyperbolic it has to be larger in size than ε₂ in both, and no such range is 0.05 eV wide. Within that stretch it comes nearest at 7.48 eV, where ε is −0.05 + 3.3i along a, −0.09 + 3.1i along b and 0.09 + 2.9i along c.", "The remaining notes are on the crystal's structure and ground state.", "The magnetic order is undecided, since the lowest states are too close to rank with confidence."]}, "run_times": {"this_property": ["r²SCAN single point with independent-particle optics (6 atoms, 864 k-points, 51 empty bands, k·p interpolation between 432 of the k-points, spin-polarised): 44 s on 16 vCPUs (Intel Xeon)."]}}